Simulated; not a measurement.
{"material": "amorphous Nb₀.₉Zr₀.₁O₂.₄₅ on monolayer WS₂", "family": "amorphous insulators on monolayer channels", "design": {"channel": "WS2", "host": "Nb", "guest": "Zr", "share": 0.1, "nitrogen": 0}, "what": "one cell of amorphous Nb₀.₉Zr₀.₁O₂.₄₅", "formula": "Nb26Zr3O71", "method": "Quenched from the melt with the learned potential PET-MAD, which also gave the vibrations, and relaxed with its cell in r²SCAN (our DFT code). The gap with vibrations is from one snapshot, so its difference from the gap at rest is noisy. A gap is at Γ. It passes over one filled level for every 20 anions, and up to as many empty ones that are spread over fewer than ten atoms. Our DFT code is version 0.2.0, and VASP is version 6.6.1, in our patched build r10. PET-MAD gives forces in two ways, as the gradient of its energy and by a quicker direct prediction, which needn't agree with it. This cell was quenched with the gradient, and the glasses in the method's own check against measurements with the direct forces. The optical permittivity is from r²SCAN in VASP.", "check_against_measurements": {"summary": "This method failed its check, against 20 barriers for holes by photoemission on MoS₂ and WS₂ of one or more layers. A change of insulator was 1.31 eV off (root mean square), where 0.5 was allowed and predicting no change gives 1.28. The values were 1.0 eV off, and the worst, one each of TiO₂ and ZnO, 2.5 eV. Three changes of channel on silica were 0.95 eV off, against 0.57. Six conduction edges by internal photoemission were from 0.4 eV too low to 1.4 eV too high. These figures are from before hydrogen was tethered to the anions in the melt. The channel's gap, which the barrier for electrons subtracts, is unchecked, as are the density, the permittivity and the bonds.", "properties": {}}, "caveats": ["By our own rule, a cell is partly crystallised if its cations' strongest Bragg peak is over half a perfect crystal's. Glassy ones have 0.15 to 0.4 of it, and some lie between.", "The hybrid's gaps of these glasses can miss those of real films by about 2 eV either way. Silica's is 9.9 eV against a measured 8.9 (Afanas'ev and Stesmans, 2000)."], "quench_ps": 13.8, "partly_crystallised": false, "density_g_cm3": 4.147, "optical_permittivity_zz": 4.433, "gap_ev": {"r2scan": 3.401, "hse06": 4.425, "dielectric_dependent_pbe0": 4.971, "dielectric_dependent_pbe0_with_vibrations": 4.834}, "cations": {"Nb": {"anions_around": 5.538, "median_bond_angstrom": 1.953}, "Zr": {"anions_around": 6.0, "median_bond_angstrom": 2.088}}, "largest_force_left_ev_angstrom": 0.042, "structure_from_learned_potential": {"lattice_angstrom": [[11.756, 0.0, 0.0], [0.0, 11.756, 0.0], [0.0, 0.0, 11.756]], "sites_fractional": [["O", 0.6854, 0.3849, 0.4857], ["O", 0.3235, 0.0429, 0.345], ["O", 0.1535, 0.5254, 0.3822], ["Nb", 0.5632, 0.8456, 0.1547], ["Nb", 0.5899, 0.3538, 0.7026], ["O", 0.0055, 0.4233, 0.1737], ["O", 0.1166, 0.8451, 0.7092], ["Nb", 0.8314, 0.9532, 0.1327], ["O", 0.1226, 0.642, 0.8503], ["O", 0.1759, 0.0063, 0.5067], ["Nb", 0.1648, 0.6787, 0.4061], ["O", 0.7069, 0.4478, 0.1602], ["O", 0.1033, 0.8487, 0.3672], ["Nb", 0.2575, 0.4035, 0.4443], ["O", 0.2004, 0.9296, 0.1788], ["O", 0.831, 0.6651, 0.7859], ["O", 0.7688, 0.0835, 0.6052], ["O", 0.3079, 0.5597, 0.7776], ["O", 0.0058, 0.6853, 0.4492], ["O", 0.9551, 0.993, 0.034], ["Nb", 0.0648, 0.9616, 0.6192], ["Nb", 0.821, 0.5222, 0.7442], ["O", 0.9723, 0.06, 0.7039], ["O", 0.5548, 0.93, 0.0181], ["O", 0.7615, 0.9877, 0.8645], ["O", 0.3376, 0.3967, 0.9455], ["O", 0.1837, 0.0753, 0.7036], ["O", 0.4893, 0.8907, 0.2892], ["Nb", 0.7629, 0.9235, 0.5603], ["O", 0.7572, 0.3083, 0.7318], ["Zr", 0.3084, 0.1141, 0.5846], ["O", 0.6635, 0.503, 0.7358], ["Nb", 0.834, 0.4185, 0.4564], ["O", 0.22, 0.4593, 0.5917], ["Nb", 0.7913, 0.8438, 0.8651], ["Nb", 0.723, 0.2776, 0.1546], ["Nb", 0.351, 0.554, 0.6262], ["O", 0.21, 0.3345, 0.2924], ["O", 0.6362, 0.6962, 0.1746], ["Nb", 0.0631, 0.2957, 0.2627], ["O", 0.2134, 0.2835, 0.8119], ["O", 0.0418, 0.2159, 0.1179], ["Zr", 0.3964, 0.9491, 0.9542], ["Nb", 0.0936, 0.1828, 0.7895], ["Nb", 0.2338, 0.7798, 0.1165], ["Nb", 0.1746, 0.9981, 0.3244], ["O", 0.7824, 0.8119, 0.4402], ["O", 0.8048, 0.5291, 0.3406], ["O", 0.5266, 0.3063, 0.84], ["O", 0.9253, 0.2031, 0.8541], ["O", 0.4559, 0.6845, 0.6545], ["O", 0.4316, 0.0054, 0.5386], ["O", 0.2801, 0.2513, 0.4984], ["O", 0.6817, 0.9413, 0.2025], ["O", 0.2808, 0.6267, 0.0295], ["O", 0.8565, 0.3136, 0.0387], ["O", 0.9178, 0.935, 0.2631], ["Nb", 0.4925, 0.0219, 0.3935], ["Nb", 0.9262, 0.8035, 0.3708], ["O", 0.8456, 0.2555, 0.5249], ["O", 0.5816, 0.2311, 0.6046], ["Zr", 0.6801, 0.1936, 0.4669], ["O", 0.2429, 0.8672, 0.9356], ["O", 0.6102, 0.8706, 0.6026], ["O", 0.4338, 0.9089, 0.7945], ["O", 0.863, 0.5809, 0.0657], ["O", 0.5218, 0.1724, 0.3762], ["O", 0.6536, 0.0155, 0.4386], ["O", 0.8077, 0.1202, 0.1097], ["O", 0.3845, 0.486, 0.4504], ["O", 0.7918, 0.8296, 0.0347], ["O", 0.9568, 0.8387, 0.871], ["O", 0.9009, 0.4542, 0.8632], ["O", 0.8734, 0.7148, 0.2505], ["O", 0.5912, 0.2362, 0.1096], ["O", 0.972, 0.3461, 0.3812], ["O", 0.2378, 0.7078, 0.2584], ["O", 0.3719, 0.121, 0.9551], ["Nb", 0.9461, 0.4502, 0.0243], ["Nb", 0.3715, 0.2512, 0.8651], ["O", 0.4624, 0.4406, 0.6516], ["O", 0.8758, 0.4986, 0.5879], ["O", 0.3949, 0.8245, 0.0909], ["O", 0.0938, 0.7596, 0.047], ["Nb", 0.9496, 0.1512, 0.0083], ["O", 0.7452, 0.2497, 0.3106], ["Nb", 0.7644, 0.5944, 0.196], ["Nb", 0.8654, 0.2041, 0.6795], ["O", 0.2627, 0.6795, 0.5269], ["Nb", 0.2389, 0.5224, 0.9252], ["O", 0.9441, 0.928, 0.5155], ["O", 0.0888, 0.1282, 0.3125], ["O", 0.0104, 0.274, 0.6731], ["O", 0.383, 0.1817, 0.7228], ["Nb", 0.1051, 0.7912, 0.8773], ["O", 0.8133, 0.8611, 0.689], ["O", 0.6362, 0.7722, 0.8285], ["O", 0.1007, 0.4532, 0.9728], ["Nb", 0.5304, 0.8065, 0.7199], ["O", 0.0988, 0.1157, 0.9315]]}, "structure_after_r2scan": {"lattice_angstrom": [[11.944, 0.033, -0.545], [0.033, 10.991, 0.063], [-0.545, 0.063, 11.693]], "sites_fractional": [["O", 0.6939, 0.3983, 0.4188], ["O", 0.3064, 0.0396, 0.3463], ["O", 0.154, 0.4764, 0.388], ["Nb", 0.5622, 0.8627, 0.1461], ["Nb", 0.5807, 0.3214, 0.7287], ["O", 0.0255, 0.4489, 0.1786], ["O", 0.1234, 0.8304, 0.7196], ["Nb", 0.8484, 0.9236, 0.1272], ["O", 0.0906, 0.615, 0.8499], ["O", 0.1903, 0.0016, 0.5263], ["Nb", 0.1644, 0.6481, 0.3919], ["O", 0.7114, 0.4351, 0.161], ["O", 0.1176, 0.8331, 0.3838], ["Nb", 0.297, 0.3638, 0.4514], ["O", 0.1827, 0.9276, 0.1913], ["O", 0.7668, 0.6834, 0.7995], ["O", 0.7902, 0.0843, 0.575], ["O", 0.2841, 0.56, 0.7837], ["O", 0.0035, 0.6542, 0.3989], ["O", 0.971, 0.9747, 0.0405], ["Nb", 0.0767, 0.9587, 0.6291], ["Nb", 0.8014, 0.5439, 0.7371], ["O", 0.9891, 0.0584, 0.7149], ["O", 0.5425, 0.9202, 0.9965], ["O", 0.7972, 0.0356, 0.804], ["O", 0.3562, 0.4015, 0.9776], ["O", 0.194, 0.083, 0.727], ["O", 0.4955, 0.9411, 0.2685], ["Nb", 0.7443, 0.915, 0.5281], ["O", 0.7367, 0.2619, 0.7691], ["Zr", 0.3319, 0.0854, 0.6342], ["O", 0.6629, 0.4717, 0.7096], ["Nb", 0.8381, 0.4427, 0.4584], ["O", 0.2405, 0.4139, 0.5904], ["Nb", 0.7788, 0.8753, 0.8273], ["Nb", 0.7314, 0.2494, 0.1556], ["Nb", 0.342, 0.5431, 0.6439], ["O", 0.2346, 0.3105, 0.2979], ["O", 0.6244, 0.6999, 0.1613], ["Nb", 0.0756, 0.3269, 0.2849], ["O", 0.2279, 0.3026, 0.8267], ["O", 0.0485, 0.2165, 0.1535], ["Zr", 0.3788, 0.9378, 0.9329], ["Nb", 0.1024, 0.1972, 0.8078], ["Nb", 0.2279, 0.7877, 0.1199], ["Nb", 0.1556, 0.0029, 0.343], ["O", 0.791, 0.8247, 0.4074], ["O", 0.8057, 0.5716, 0.3346], ["O", 0.5464, 0.2994, 0.8876], ["O", 0.9392, 0.2084, 0.8732], ["O", 0.4408, 0.6937, 0.6593], ["O", 0.4395, 0.9771, 0.5475], ["O", 0.3437, 0.2071, 0.5084], ["O", 0.6983, 0.9398, 0.1845], ["O", 0.2592, 0.616, 0.0276], ["O", 0.8658, 0.316, 0.0482], ["O", 0.9634, 0.9538, 0.2707], ["Nb", 0.468, 0.0506, 0.3873], ["Nb", 0.9425, 0.813, 0.3641], ["O", 0.8218, 0.2994, 0.5664], ["O", 0.5787, 0.2362, 0.5946], ["Zr", 0.6834, 0.2116, 0.4634], ["O", 0.2247, 0.8622, 0.9394], ["O", 0.6108, 0.8239, 0.554], ["O", 0.396, 0.9372, 0.7585], ["O", 0.8563, 0.5844, 0.0645], ["O", 0.5132, 0.2014, 0.36], ["O", 0.6278, 0.0267, 0.4481], ["O", 0.8253, 0.1068, 0.1028], ["O", 0.4012, 0.4787, 0.4679], ["O", 0.7796, 0.8529, 0.9932], ["O", 0.9416, 0.8301, 0.8504], ["O", 0.8894, 0.4707, 0.8576], ["O", 0.8629, 0.764, 0.2117], ["O", 0.5992, 0.2046, 0.1068], ["O", 0.9529, 0.3635, 0.3825], ["O", 0.2374, 0.6882, 0.2567], ["O", 0.3701, 0.1138, 0.9676], ["Nb", 0.9459, 0.4537, 0.0207], ["Nb", 0.3932, 0.2621, 0.8964], ["O", 0.4572, 0.439, 0.6991], ["O", 0.8588, 0.5499, 0.5884], ["O", 0.3845, 0.8297, 0.0912], ["O", 0.0833, 0.7509, 0.0481], ["Nb", 0.9715, 0.1461, 0.0264], ["O", 0.751, 0.2012, 0.3078], ["Nb", 0.7553, 0.5952, 0.1842], ["Nb", 0.8582, 0.1892, 0.7065], ["O", 0.2475, 0.6582, 0.529], ["Nb", 0.2244, 0.5005, 0.9261], ["O", 0.9665, 0.9107, 0.5132], ["O", 0.0853, 0.1497, 0.3606], ["O", 0.999, 0.2849, 0.7004], ["O", 0.4133, 0.206, 0.7413], ["Nb", 0.0843, 0.7748, 0.8814], ["O", 0.8089, 0.8528, 0.662], ["O", 0.6157, 0.8653, 0.7785], ["O", 0.0943, 0.4183, 0.974], ["Nb", 0.5032, 0.8442, 0.6604], ["O", 0.1166, 0.1253, 0.9555]]}, "run_times": ["r²SCAN and HSE06 on the channel in our DFT code, 2 runs (3 to 12 atoms): 22 to 28 s each on 16 vCPUs (AMD EPYC, Intel Xeon).", "melt and quench of the film with PET-MAD, 16 runs (119 atoms): 1,903 to 3,352 s each on 4 vCPUs (AMD EPYC).", "relaxation of the sheet on the film with PET-MAD and D3, 16 runs (155 atoms): 372 to 665 s each on 4 vCPUs (AMD EPYC, Intel Xeon).", "r²SCAN+rVV10 relaxation of the stack in our DFT code, 16 runs (155 atoms): 57 to 175 s each on 16 vCPUs (AMD EPYC, Intel Xeon).", "melt, quench and vibrations of the glass with PET-MAD, on its energy's gradient, 6 runs (100 atoms): 3,254 to 3,373 s each on 4 vCPUs (AMD EPYC).", "r²SCAN relaxation of the glass in our DFT code, 6 runs (100 atoms): 130 to 1,316 s each on 16 vCPUs (AMD EPYC, Intel Xeon).", "levels of the glass in our DFT code, once with HSE06 and twice with dielectric-dependent PBE0, 6 runs (100 atoms): 239 to 862 s each on 16 vCPUs (AMD EPYC, Intel Xeon)."]}